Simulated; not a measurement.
{"what": "The least recoil energy that knocks HfF off a surface, as in sputtering and in the ion step of plasma atomic layer etching", "surface": "fluorinated monoclinic HfO₂(001), with 7.6 bridging F per nm², then modified (added HF: 1 in the cell, or 0.9 per nm²)", "kick": "It's given to the group HfF, led by its Hf, along the outward normal. All its atoms get the same velocity, whereas a real collision usually hits one. Of a recoil of the Hf alone, only 90% would be the motion of the group as a whole, so its threshold could be quite different.", "series": "Other records change the material, its ending, the modifier, its coverage, the kicked atoms or the angle.", "method": "Born–Oppenheimer molecular dynamics in plane-wave PAW DFT, with r²SCAN in VASP, a cutoff of 400 eV and no dipole correction. It has Γ alone, Gaussian smearing of 0.08 eV, whose free energy it follows, and the PAW files F, H, Hf_pv and O.", "search": "The kicked atoms are given one common velocity, and the rest start still, at 0 K. Velocity Verlet moves them on VASP's forces, with no thermostat and a time step that keeps each move under about 0.1 Å. As bonds stretch, the electrons are solved again from spin-polarised starts, and a lower state is taken. A trial near the threshold then goes back to about where that state became the lower. The energy that it still gains is added to the outward motion of the kicked atoms and their ligands. A trial ends once the leading atom has turned back, or has come clear, with whatever it carries, by 2.5 Å more than the covalent radii's sum and at least 4 Å, or by 0.8 Å less once it's over the whole slab and pulled by under 0.2 eV/Å. One that does neither in 1.6 ps or 700 steps, or that nears the slab's next image, counts as not leaving. One that is clear counts as leaving if it has energy to spare. That is its kinetic energy along the normal, less the binding that remains and the numerical drift of the total energy, of which a hot molecule, or one with atoms that weren't kicked, is charged only its rise's share. The binding comes from the slab and the fragment calculated apart, each neutral and as it stands. Kicks are tried until one that takes it off and one that doesn't lie within 6%. That assumes that a stronger kick never does less, which can fail where the atom runs into others or can take them with it. Where that seemed likely, a weaker kick was tried too.", "limits": "This is one site and one direction, and counts only the first flight. What leaves is taken to be neutral, and the electrons stay in their lowest state that was found. Their total spin is free to change, which a real flight may be too quick for, and would then cost more. There are no vibrations, which would spread the threshold, and no spin–orbit coupling, which would lower it for a heavy open-shell atom. It isn't the ion energy at which sputtering begins, since an ion passes on only part of its energy, and that has to be turned outwards.", "check_against_measurements": "Three thresholds in r²SCAN were checked against electron-beam damage. A threshold's largest part is the energy to free an atom, which was checked by 24 elements' cohesive energies, without zero-point or spin–orbit terms. In r²SCAN those are a mean of 0.36 eV (6%) off, and the differences between elements 0.51 eV (25%), of which 94% have the right sign. The three thresholds meet the marks that were set beforehand, and those differences miss theirs, of 20%. Neither check has a surface of this sort, so it's unchecked.", "slab": "Hf₃₂F₁₇HO₅₆, over 106 Å². The slab was cut from the bulk crystal, with 4 trilayers, of which the lowest is held. Water was split on it, at places that were sought with the learned potential PET-MAD and ranked in r²SCAN+rVV10, and each OH was then replaced by F. Its back has the same ending, which is held too. Of the surface before its modification: A form in which half of the F have changed places with O is lower by about 0.01 eV for each F. The modified layer is the lowest, in r²SCAN+rVV10 in our DFT code, of those that learned potentials proposed after 4,856 trial structures. A plasma leaves a layer that is less ordered, and often thicker. A search found a rearranged form of the unmodified surface that r²SCAN+rVV10 puts 0.20 eV a cell lower, which wasn't used. Its lattice is r²SCAN+rVV10's, from our DFT code. Its free atoms were relaxed in r²SCAN in VASP, to a largest force of 0.04 eV/Å.", "threshold_in_r²SCAN": {"eV": 13.8, "between_eV": [13.38, 14.12], "found": "as the middle of those two kicks, to within 2.7%", "the_Hf_leaves_just_above_it_as": "HfF₃(OH)"}, "the_kicked_atoms": {"about": "In r²SCAN, before the kick. Bonds are judged by distance, up to 1.25 times the covalent radii's sum, but none is counted between a compound's cations, and only one for an H on a non-metal. Bader's charges scatter by about 0.1 e between like atoms.", "kicked_mass_Da": 197.5, "depth_of_the_Hf_under_the_highest_atom_Å": 1.74, "bonds_to_the_rest_Å": {"Hf–O": [2.04, 2.11, 2.22, 2.33], "Hf–F": [2.08, 2.1]}, "bonds_within_the_group_Å": {"Hf–F": [1.92]}, "in_the_way": "Going straight, a kicked Hf would pass 1.88 Å from F 102. They're 2.10 Å apart at rest, and their covalent radii sum to 2.32. That atom is carried off too.", "Bader_charges_e": {"the_kicked_Hf": 2.72, "the_whole_group": 2.03, "mean_of_the_atoms_that_hold_it": {"F": -0.73, "O": -1.33}}, "the_slab's_gap_on_these_k_points_eV": 4.79}, "frozen_removal_energy": {"about": "The energy to take the kicked atoms far away with every atom frozen, theirs and the slab's, as single points on the r²SCAN structure. The slab and the free atoms are each neutral, and each the lowest that a few starting spins led to. The other methods start from r²SCAN's electronic states, and only rVV10 has long-range dispersion. Nothing relaxes, so it's more than a desorption energy.", "eV": {"r²SCAN": 20.76, "r²SCAN+rVV10": 21.14, "PBEsol": 20.27, "RPBE": 18.06, "HSE06": 20.85}, "the_methods": "agree that it costs energy", "spread_eV": 3.07, "spread_%_of_r²SCAN's": 14.8, "moments_in_r²SCAN_μB": {"free HfF": 1, "the slab that is left": 3.0}}, "trials_in_r²SCAN": [{"kick_eV": 11.32, "outcome": "the Hf turned back", "after_fs": 448, "steps_calculated": 302, "highest_rise_of_the_group's_centre_Å": 3.76, "drift_of_the_total_energy_%_of_the_kick": 7.0}, {"kick_eV": 13.38, "outcome": "the Hf turned back", "after_fs": 712, "steps_calculated": 476, "highest_rise_of_the_group's_centre_Å": 5.79, "drift_of_the_total_energy_%_of_the_kick": 6.8}, {"kick_eV": 14.12, "outcome": "HfF₃(OH) leaves", "after_fs": 369, "steps_calculated": 246, "highest_rise_of_the_group's_centre_Å": 6.34, "kinetic_energy_along_the_normal_eV": 2.14, "binding_that_remains_eV": 0.22, "spare_eV": 1.75, "drift_of_the_total_energy_%_of_the_kick": 4.1}, {"kick_eV": 17.62, "outcome": "HfF₃(OH) leaves", "after_fs": 172, "steps_calculated": 115, "highest_rise_of_the_group's_centre_Å": 4.67, "kinetic_energy_along_the_normal_eV": 6.67, "binding_that_remains_eV": 0.01, "spare_eV": 6.46, "drift_of_the_total_energy_%_of_the_kick": 2.5}, {"kick_eV": 29.37, "outcome": "HfF₃(OH) leaves", "after_fs": 118, "steps_calculated": 80, "highest_rise_of_the_group's_centre_Å": 4.8, "kinetic_energy_along_the_normal_eV": 17.67, "binding_that_remains_eV": -0.09, "spare_eV": 17.48, "drift_of_the_total_energy_%_of_the_kick": 1.4}], "the_slowest_flight_that_left": {"about": "In r²SCAN, after the kick of 14.12 eV. The rise, the kinetic energy and the pull are along the normal, for the centre of mass of the kicked atoms with any ligands that hung on them, less any that have broken away. Their moment is that within the PAW spheres, which hold only part of it.", "columns": ["fs", "rise_Å", "kinetic_energy_eV", "the_cell's_potential_energy_eV", "pull_back_eV_per_Å", "moment_μB"], "rows": [[14.8, 0.54, 12.61, 1.24, 4.16, 0.0], [29.8, 1.04, 10.52, 2.41, 4.23, 0.0], [46.3, 1.54, 8.21, 3.9, 5.05, 0.0], [64.3, 2.01, 5.84, 5.87, 4.8, 0.0], [88.3, 2.52, 3.52, 7.2, 4.36, 0.0], [119.8, 3.02, 1.97, 8.28, 1.07, 0.0], [155.8, 3.51, 1.9, 8.68, 0.12, 0.0], [193.3, 4.02, 2.04, 9.13, -0.58, 0.0], [226.3, 4.5, 2.36, 9.95, -0.85, 0.0], [259.3, 5.01, 2.27, 9.64, 1.33, 0.0], [295.3, 5.52, 1.71, 10.06, 1.96, 0.0], [337.29, 6.0, 1.19, 9.59, 0.68, 0.0]], "hardest_pull_eV_per_Å": 5.17, "at_a_rise_of_Å": 1.75, "as_HfF₃(OH)_comes_clear": {"angle_from_the_normal_deg": 26, "kinetic_energy_of_its_sideways_motion_eV": 0.5, "kinetic_energy_of_its_rotation_and_vibration_eV": 0.57, "kinetic_energy_of_the_slab_eV": 1.87, "largest_move_of_an_atom_of_the_slab_Å": 3.27}}, "tests_of_the_method": {"The frozen removal energy in r²SCAN on a shifted 2×2 mesh": {"eV": 20.84, "difference_eV": 0.07, "difference_%": 0.4}}, "structure": {"about": "In Å, with atoms counted from 0.", "cell": [[10.179, 0.0, 0.0], [0.0, 10.368, 0.0], [0.0, 0.0, 25.2]], "symbols": ["F", "F", "F", "F", "O", "O", "O", "O", "F", "F", "F", "F", "Hf", "Hf", "Hf", "Hf", "Hf", "Hf", "Hf", "Hf", "O", "O", "O", "O", "O", "O", "O", "O", "O", "O", "O", "O", "O", "O", "O", "O", "Hf", "Hf", "Hf", "Hf", "Hf", "Hf", "Hf", "Hf", "O", "O", "O", "O", "O", "O", "O", "O", "O", "O", "O", "O", "O", "O", "O", "O", "Hf", "Hf", "Hf", "Hf", "Hf", "Hf", "Hf", "Hf", "O", "O", "O", "O", "O", "O", "O", "O", "O", "O", "O", "O", "O", "O", "O", "O", "Hf", "Hf", "Hf", "Hf", "Hf", "Hf", "Hf", "Hf", "F", "F", "F", "F", "O", "O", "O", "O", "F", "F", "F", "F", "F", "H"], "positions": [[4.031, 1.17, 2.0], [4.032, 6.354, 2.0], [9.121, 1.17, 2.0], [9.121, 6.354, 2.0], [4.256, 8.927, 2.235], [9.346, 8.927, 2.235], [4.256, 3.742, 2.235], [9.346, 3.743, 2.235], [6.488, 6.151, 2.609], [6.487, 0.966, 2.609], [1.398, 0.966, 2.609], [1.398, 6.151, 2.609], [8.123, 10.096, 3.149], [8.124, 4.912, 3.149], [3.034, 10.096, 3.149], [3.034, 4.912, 3.149], [0.0, 7.572, 3.374], [0.001, 2.387, 3.374], [5.09, 7.572, 3.374], [5.09, 2.387, 3.374], [6.765, 3.53, 3.748], [1.676, 8.714, 3.748], [1.676, 3.53, 3.748], [6.765, 8.714, 3.748], [8.695, 6.424, 4.466], [3.606, 1.24, 4.466], [8.695, 1.24, 4.466], [3.606, 6.424, 4.466], [9.126, 9.078, 4.762], [4.027, 9.079, 4.769], [9.12, 3.893, 4.76], [4.031, 3.891, 4.759], [5.941, 6.786, 5.254], [5.934, 1.602, 5.261], [0.845, 6.792, 5.256], [0.854, 1.6, 5.26], [2.461, 2.776, 5.656], [2.449, 7.967, 5.659], [7.545, 2.771, 5.645], [7.549, 7.959, 5.65], [9.79, 5.414, 6.1], [9.815, 0.22, 6.113], [4.708, 5.411, 6.1], [4.704, 0.226, 6.112], [1.267, 4.225, 6.423], [6.356, 4.219, 6.427], [1.283, 9.411, 6.461], [6.361, 9.412, 6.421], [8.228, 6.51, 7.038], [8.237, 1.325, 7.04], [3.134, 6.512, 7.037], [3.132, 1.324, 7.077], [3.607, 3.837, 7.32], [3.613, 9.037, 7.353], [8.688, 3.846, 7.322], [8.707, 9.026, 7.325], [0.395, 0.946, 7.953], [5.476, 0.936, 7.942], [5.468, 6.124, 7.931], [0.397, 6.14, 7.923], [2.061, 4.965, 8.235], [2.071, 10.14, 8.326], [7.116, 4.934, 8.261], [7.133, 10.11, 8.258], [9.394, 7.584, 8.714], [9.341, 2.384, 8.693], [4.289, 7.595, 8.729], [4.282, 2.374, 8.741], [0.845, 8.733, 9.106], [0.79, 3.582, 9.078], [5.942, 8.698, 9.067], [5.892, 3.55, 9.101], [2.711, 6.468, 9.613], [7.815, 6.446, 9.606], [2.673, 1.308, 9.725], [7.779, 1.262, 9.607], [3.196, 9.12, 9.955], [8.225, 3.913, 9.899], [3.132, 3.954, 9.867], [8.257, 9.103, 9.886], [5.047, 1.647, 10.616], [10.121, 1.673, 10.594], [10.153, 6.838, 10.629], [5.083, 6.788, 10.613], [6.778, 7.914, 10.959], [6.738, 2.76, 11.001], [1.675, 7.958, 10.986], [1.596, 2.825, 10.864], [3.814, 0.263, 11.462], [3.713, 5.442, 11.221], [8.794, 0.256, 11.218], [8.796, 5.442, 11.219], [0.272, 4.228, 11.714], [5.38, 9.273, 11.634], [0.262, 9.409, 11.708], [5.341, 4.192, 11.738], [2.491, 6.59, 12.144], [7.589, 6.6, 12.152], [2.218, 1.404, 12.236], [7.604, 1.438, 12.142], [7.808, 9.171, 12.325], [7.804, 3.997, 12.348], [2.646, 9.16, 12.391], [2.708, 3.91, 12.299], [4.469, 0.741, 13.198], [2.429, 1.617, 13.157]], "held_atoms": [0, 1, 2, 3, 4, 5, 6, 7, 8, 9, 10, 11, 12, 13, 14, 15, 16, 17, 18, 19, 20, 21, 22, 23, 24, 25, 26, 27], "kicked_atoms": [88, 104], "direction_of_the_kick": [0, 0, 1], "moves_of_over_0.2_Å_by_the_end_of_the_trial_at_14.12_eV": {"O 45": [-0.07, -0.11, 0.19], "O 58": [-0.07, -0.11, 0.18], "Hf 62": [-0.13, -0.22, 0.31], "O 71": [-0.11, -0.18, 0.29], "O 75": [0.06, -0.22, -0.07], "O 76": [-0.12, -0.15, 0.05], "O 79": [-0.05, -0.22, 0.06], "O 80": [0.56, 0.9, 3.09], "O 83": [-0.18, 0.06, 0.18], "Hf 84": [-0.04, -0.23, -0.06], "Hf 85": [-0.19, 0.17, 1.3], "Hf 86": [-0.01, -0.16, -0.13], "Hf 88": [1.34, 1.16, 6.33], "F 93": [1.6, 2.09, 5.82], "F 95": [0.07, 0.41, 0.06], "O 98": [2.07, 1.63, 4.98], "F 100": [-0.6, -0.06, -0.08], "F 101": [0.34, 0.05, 0.46], "F 102": [1.35, 1.13, 5.3], "F 103": [0.08, -0.45, -0.07], "F 104": [0.62, 1.12, 6.41], "H 105": [1.86, 1.99, 3.27]}}, "run_times": ["r²SCAN relaxation in VASP (106 atoms): 562 s on 32 vCPUs (Intel Xeon).", "single point in VASP (r²SCAN), 7 runs (100 to 106 atoms): 93 to 1,158 s each on 32 vCPUs (AMD EPYC).", "single points of a free atom or molecule in VASP, in several spin states (r²SCAN), 4 runs (2 to 6 atoms): 111 to 624 s each on 16 vCPUs (AMD EPYC, Intel Xeon).", "a leg of a r²SCAN trajectory in VASP, 16 runs (106 atoms): 1,026 to 4,685 s each on 32 vCPUs (AMD EPYC, Intel Xeon).", "single points in VASP (r²SCAN, r²SCAN+rVV10, PBEsol, RPBE), 2 runs (104 to 106 atoms): 193 to 1,026 s each on 32 vCPUs (AMD EPYC, Intel Xeon).", "single points of a free atom or molecule in VASP, in several spin states (r²SCAN, r²SCAN+rVV10, PBEsol, RPBE) (2 atoms): 193 s on 16 vCPUs (AMD EPYC).", "r²SCAN single point in VASP, with Bader's charges by critic2 (106 atoms): 124 s on 32 vCPUs (AMD EPYC).", "single points in VASP (r²SCAN, HSE06), 2 runs (104 to 106 atoms): 779 to 3,312 s each on 32 vCPUs (AMD EPYC, Intel Xeon).", "single points of a free atom or molecule in VASP, in several spin states (r²SCAN, HSE06) (2 atoms): 190 s on 16 vCPUs (Intel Xeon)."]}